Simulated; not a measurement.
{"fragment": "CuI", "formula": "CuI", "covered_by": "H*, 28 in the cell, or 19.2 a nm²", "face": "θ-CuAl₂(001)", "about": "Part of a network of reactions for the thermal atomic layer deposition of CuAl2 on itself. The slab was cut from the crystal at rev-vdW-DF2's lattice (a = 6.044, c = 4.870 Å), and is 7.1 Å thick, with its lowest 55% of atoms held and Al outermost. In rev-vdW-DF2 it had the lowest surface energy of 29 endings of 9 low-index faces that aren't polar, each in its smallest cell, at chemical potentials midway between those of the film's equilibria with its two neighbouring solids. In rev-vdW-DF2's tests of this slab with Cl, CO and an adatom, a finer k-mesh than the energies' moved an energy of adsorption by up to 0.07 eV (5.8%), a wider cell (where the site was the same) by 0.02 eV (1.8%), and more held layers by 0.10 eV (8.0%), where the percentages are of those energies' mean size. The film is taken to be this form of the crystal, though it may grow in another, or be amorphous.", "method": "Plane-wave PAW DFT in our DFT code. rev-vdW-DF2 made the structures and vibrations, from starts that learned potentials proposed, and r²SCAN+rVV10, optB88-vdW and RPBE are single points on those structures. optB88-vdW is close kin to rev-vdW-DF2, so their agreement shows little. RPBE has no dispersion, so it binds large fragments too weakly, to the slab and to each other. A star marks what is adsorbed. Energies are electronic, with no zero-point energy unless they say so. PET-MAD ran with D3 dispersion. The slab is Al64Cu24, with its lowest 48 atoms held, in a cell of 1.46 nm² by 22.5 Å, with a dipole correction. Its k-mesh is 3×3 for structures and 3×3 for energies, which are extrapolated from a Gaussian smearing of 0.2 eV. Each energy had a search for lower electronic states. rev-vdW-DF2's also tested for a magnet, and the other methods have spin only where it found one. In a bond or a structure the slab's atoms are marked (s) and the layer's (l), and z is from the slab's highest atom under the layer alone. Atoms count as bonded within 1.22 times the sum of their covalent radii plus 0.1 Å, and hollows of different stacking aren't told apart. Wavenumbers are with the slab held still, so by the reduced mass the stretch of a bond to one of its atoms is too low, by up to about half where that atom is much the lighter. The layer is held still too, so the stretch of a heavy atom's bond to one of its light atoms can be several times too low. The layer's copies are spectators, and whatever the equation names is added to them. Every structure has that same count, which stay whole on the slab but are arranged anew, and its energy is taken against the layer alone, as its own search arranged it, which needn't be the lowest way. What is added can squeeze the spectators into the rest of a small cell, which can cost more than on a wide face at this coverage. Only a metal atom that is added, bare or in a complex, may bond to spectators, and not if one of its ligands is their like. Any other bond to one counts as another species, and so as another step. Whether such a layer would form, or last at a process's temperature, isn't tested here.", "the_layer_alone_in_rev-vdW-DF2": {"copies_by_their_bonds": {"H to 1 Al": 16, "H to 2 Al": 12}, "copies_under_a_slab_atom": 4}, "known_errors": ["Against 9 binding energies of H, O and small molecules on Ru, Rh and Ir, derived from measurements, the mean absolute error was 0.33 eV (29% of the mean size) in rev-vdW-DF2, 0.49 (43%) in r²SCAN+rVV10, 0.33 (29%) in optB88-vdW and 0.29 (25%) in RPBE. In rev-vdW-DF2, all of them were too strong. RPBE's error is mostly that of NH₃ and two alkanes, which it binds too weakly or not at all. In rev-vdW-DF2, 7 differences between them of over 0.2 eV (0.61 on average) were 25% off, and 100% had the right sign. So rev-vdW-DF2 missed our pass mark (0.2 eV and 25%, with differences under 50% off and 85% right in sign). Trends between faces are barely tested. No measured case had a halogen, a precursor or a large ligand, or was on Mo or a compound.", "In all 26 whole reactions that were checked against tabulated enthalpies (of metal halides, carbonyls and RuO₄), all four methods put the way from the gaseous precursor to the film too far uphill, by a mean 1.6 to 1.9 eV a molecule (47% to 57% of the mean size). Their spread doesn't show this error, and how it's shared among the steps is unknown.", "That check is of clean faces. Among spectators only two values were checked, water's binding among O on Ru and CO's barrier to burning among O on Rh (with 0.44 of a layer, against the measured 0.5), and the mean absolute error was 0.18 eV (20% of the mean size) in rev-vdW-DF2, 0.33 (37%) in r²SCAN+rVV10, 0.18 (21%) in optB88-vdW and 0.27 (30%) in RPBE. These are too few for a pass.", "A lower arrangement may exist. A fragment that is no step's reactant has seldom had such a start.", "Of 161 random states and tops on covered faces, a search twice as long from another seed found one lower by over 0.1 eV for 29 (18%), by 1.12 eV at most, and only a higher one for 25. It found one for 1 of the 2 that had none.", "In 14 random cases with no spin in the narrower cells, VASP's r²SCAN+rVV10 gave the saddles' heights over their two ends within 0.008 eV of this program's on average (1.0% of their mean size), and 0.04 eV at worst."], "search": "The learned potential PET-MAD relaxed 112 starts, and then 64 changes to the lowest. The starts brought the free molecule down onto the layer or into a hole in it, or took its poses from the clean face, so a lower form may lie behind a barrier. Some were set aside, as one of the slab's atoms left its site (4 starts); it broke up (1 start); two spectators came within bonding distance (1 start). Another learned potential relaxed the lowest again. DFT relaxed 3 of the proposed structures.", "reaction": "CuI(g) → CuI*", "its_energy_eV": {"covered": {"rev-vdW-DF2": -3.35, "r²SCAN+rVV10": -4.02, "optB88-vdW": -3.27, "RPBE": -2.42, "range": "1.60 eV, 49% of their mean size (0.75 eV without RPBE)", "signs": "agree"}, "clean": {"rev-vdW-DF2": -3.19, "r²SCAN+rVV10": -3.51, "optB88-vdW": -3.18, "RPBE": -2.55}}, "rise_from_the_clean_face_eV": {"rev-vdW-DF2": -0.16, "r²SCAN+rVV10": -0.52, "optB88-vdW": -0.09, "RPBE": 0.13, "range": "0.65 eV, 289% of their mean size (0.43 eV without RPBE)", "signs": "differ, but only by RPBE's"}, "entrance": "PET-MAD pressed the molecule through the layer onto the slab and lifted it off in several ways, and DFT relaxed only the highest point of the lowest one or two, with the height of its centre held and springs that keep its bonds from stretching far, which can raise it. A point whose layer then moved by over 0.8 Å is passed over, so the easiest way in may be lower. It lay 2.8 Å from the slab, and at -1.40 eV against the free molecule in rev-vdW-DF2. So no clear barrier over the gas was seen, but the potential may hide one further in. In rev-vdW-DF2 it takes 1.3 eV/Å to hold it there, so it's on a steep slope, and the top lies elsewhere.", "in_rev-vdW-DF2": {"bonded": "Cu to 4 Al and 1 Cu; I to 1 Al; Cu to a spectator's H (×3)", "bonded_on_the_clean_face": "Cu to 4 Al and 1 Cu; I to 1 Al", "bonds_to_the_slab_Å": {"Cu1–Al(s)": [2.5, 2.59, 2.62, 2.66], "Cu1–Cu(s)": [2.6], "I2–Al(s)": [2.63]}, "own_bonds_Å": {"Cu1–I2": 2.72}, "bader_charge_e": -0.41, "bader_charges_e": {"Cu1": 0.09, "I2": -0.5}, "work_function_eV": {"the_layer_alone": 5.97, "with_it": 5.62}, "to_the_nearest_spectators_Å": ["Cu1–H(l) 1.73", "Cu1–H(l) 1.82", "Cu1–H(l) 1.84"], "structure_Å": "Cu1 0.00 0.00 1.21; I2 -1.63 1.68 2.59; Cu(s) -0.09 0.11 -1.39; Al(s) -1.93 -1.14 -0.16; Al(s) -1.35 1.95 -0.01; Al(s) 1.18 -1.78 -0.09; Al(s) 1.77 1.33 -0.14; H(l) 1.18 -1.24 1.51; H(l) 1.26 1.29 1.44; H(l) -1.33 -1.25 1.39"}, "run_times": ["a search for a fragment's layers with the learned potential PET-MAD (123 atoms): 1,637 s on 16 vCPUs (AMD EPYC).", "anneals by molecular dynamics, and relaxations with a learned potential, and not DFT (116 atoms): 111 s on one shared H100.", "relaxations with a learned potential, and not DFT, 2 runs (116 to 118 atoms): 1 s each on one shared H100.", "rev-vdW-DF2 relaxation of a slab in our DFT code, 5 runs (116 atoms): 55 to 245 s each on 16 vCPUs (AMD EPYC, Intel Xeon).", "rev-vdW-DF2 single point on a slab in our DFT code, with a search for lower electronic states, 6 runs (116 to 118 atoms): 59 to 655 s each on 16 vCPUs (AMD EPYC, Intel Xeon).", "a search for a fragment's poses with the learned potential PET-MAD (90 atoms): 258 s on 16 vCPUs (AMD EPYC).", "a search for a fragment's poses among spectators with the learned potential PET-MAD (118 atoms): 1,532 s on 16 vCPUs (Intel Xeon).", "rev-vdW-DF2 relaxation of a slab in our DFT code, 3 runs (118 atoms): 83 to 117 s each on 32 vCPUs (AMD EPYC).", "r²SCAN+rVV10 single point on a slab in our DFT code, with a search for lower electronic states, 4 runs (116 to 118 atoms): 96 to 420 s each on 16 vCPUs (AMD EPYC, Intel Xeon).", "optB88-vdW single point on a slab in our DFT code, with a search for lower electronic states, 4 runs (116 to 118 atoms): 28 to 141 s each on 16 vCPUs (AMD EPYC, Intel Xeon).", "RPBE single point on a slab in our DFT code, with a search for lower electronic states, 4 runs (116 to 118 atoms): 27 to 85 s each on 16 vCPUs (AMD EPYC, Intel Xeon).", "rev-vdW-DF2 force constants of an adsorbate by finite differences in our DFT code (118 atoms): 536 s on 16 vCPUs (Intel Xeon).", "rev-vdW-DF2 relaxation with a molecule's height held in our DFT code, with the learned potential PET-MAD choosing the steps (118 atoms): 104 s on 32 vCPUs (AMD EPYC)."]}